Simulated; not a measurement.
{"material": "amorphous SiO₂/largely crystalline HfO₂ with an oxide layer of 75% Y and 25% Gd", "family": "dipole layers between amorphous silica and largely crystalline hafnia", "design": {"dopant": "Y", "codopant": "Gd", "share": 25}, "added_cations_1e14_per_cm2": {"Gd": 1.81, "Y": 5.44}, "method": "Learned potentials made this structure. NEP89 quenched the two films, and PET-MAD relaxed them, and then, with every mass set to 25 u, melted the middle of the stack at 5000 K, held it at 3200 K for 4.5 ps, cooled it to 1400 K in 9 ps and then to 100 K, and relaxed it. r²SCAN in VASP at 420 eV (PAW, Γ point, dipole correction) then relaxed it for up to 12 steps, towards 0.12 eV/Å. Atoms tagged 0 stayed where the potentials put them, and those tagged 2 moved as one body. A threshold shift is the vacuum step of a blank, which is the same stack with a layer of HfO₂, less this stack's. The learned potential is poor for open 4f shells, so it melted Y in place of Gd, and only the DFT relaxation tells the two apart. There Gd is trivalent, with its 4f electrons held in the core, so their levels are left out of the gap. Our DFT code has no PAW file of Eu, Gd or Yb with 4f in the core, so VASP calculated these cells. The undoped ones are our DFT code's.", "check_against_measurements": "This method missed its check: for six elements, differences between mean shifts were 0.32 V off, where 0.25 was allowed and predicting no change gives 0.44. That supports a large change's direction, and not its size. The other quantities are unchecked. Measured with Gd alone, in other stacks: about −0.35 V from a cap of unknown dose, though +0.11 V without the gate's silicon overlayer (Caraveo-Frescas et al., Applied Physics Letters, 2012). Measured with Y alone, in other stacks: −0.14 V for 0.1 nm of its oxide, and −0.22 V for 0.7 nm (Zheng et al., IEEE Transactions on Electron Devices, 2022).", "limits": "There is no silicon channel, gate metal or fixed charge, and the layer was put at the interface by hand. The potentials have no explicit long-range electrostatics. PET-MAD's energies favour large dipoles more than r²SCAN's do, so it probably exaggerates differences between layers. The slab's free faces can set its gap. The melt's height is fixed by an assumed volume for each oxide, which the added thickness mostly repeats.", "note": "This is one small glass. Its step scatters from glass to glass by 0.6 to 1.2 V, depending on the layer, so only the mean of many is a prediction. A state's shares are of its weight inside VASP's PAW spheres, and another division would give other shares.", "zero_of_the_shifts": "The blank only adds HfO₂ to HfO₂, which should shift nothing, yet its vacuum step lies 0.26 ± 0.05 V from that of the stack with no layer, for an unknown cause. So the zero of these shifts is unsure by about that much, and those from the blank were mostly more negative than the measured ones.", "threshold_shift_of_all_cells_V": {"mean": -0.417, "standard_error": 0.066, "cells": 128, "mean_from_the_stack_with_no_layer": -0.152}, "r2SCAN": {"vacuum_step_hafnia_less_silica_eV": -1.118, "slab_gap_eV": 4.272, "highest_filled_state_shares": {"Si": 0.0, "O": 0.92, "Hf": 0.05, "Y": 0.03, "Gd": 0.0}, "lowest_empty_state_shares": {"Si": 0.0, "O": 0.14, "Hf": 0.86, "Y": 0.0, "Gd": 0.0}, "threshold_shift_V": -0.974, "largest_force_left_eV_per_angstrom": 0.164, "dopants": {"Gd": {"effective_coordination_number": 4.81, "oxygen_bond_angstrom": 2.264, "share_of_its_oxygens_on_Si": 0.7, "share_of_its_oxygens_on_Hf": 0.3}, "Y": {"effective_coordination_number": 5.11, "oxygen_bond_angstrom": 2.25, "share_of_its_oxygens_on_Si": 0.56, "share_of_its_oxygens_on_Hf": 0.4}}, "Si_O_Si_bridges": 40, "oxygens_on_one_Si": 16, "O_O_bonds": 0}, "structure_from_the_learned_potentials": {"cell_angstrom": [10.5, 10.5, 29.0], "elements": "Si O Si Si Si O O O O Si O O Si O O O O O Si O O Si O O Si Si O Si O Si O O O O Si O O Si O Si O O O Si Si O Si Si Si O Si O O O Si O O O O O O O O Si O O O O O Si O O O Hf Hf Hf Hf Hf Hf O Hf O Hf O O O O O Hf Hf O O O O Hf O O O Hf O O O O O Hf O O O O Hf Hf Hf Hf O O O O O O O O Hf O Hf O O O Hf O O O O Hf O O O O Hf O Hf O O Hf O O Y O O O Y O O Y Gd O Y O Gd O O Y Y O O", "tags": "11110110001110111110001100100110001001000111100100111100011001000011011112122121111121212221122221111212121121221211221111211221112211222222122211111111111111111111", "positions_angstrom": [[8.968, 8.502, 11.724], [1.993, 9.781, 12.381], [7.615, 6.056, 13.22], [2.646, 7.895, 9.188], [8.864, 7.868, 6.235], [7.225, 1.856, 11.682], [0.611, 4.116, 12.356], [5.533, 2.681, 6.572], [7.373, 4.471, 5.932], [2.384, 2.802, 8.788], [2.029, 7.298, 13.29], [9.359, 3.993, 10.201], [5.293, 5.178, 11.617], [10.433, 10.126, 8.463], [3.274, 9.377, 9.148], [8.676, 1.158, 9.632], [9.114, 7.997, 10.204], [3.3, 1.646, 9.551], [7.848, 7.487, 9.273], [9.747, 3.645, 5.284], [7.304, 3.575, 8.376], [9.928, 2.061, 5.664], [6.852, 5.214, 12.047], [10.4, 8.217, 12.442], [4.35, 5.27, 8.692], [6.373, 3.944, 7.083], [2.018, 7.679, 10.684], [0.784, 9.171, 7.451], [3.167, 4.187, 8.573], [10.262, 4.421, 13.852], [5.352, 9.032, 20.079], [6.188, 0.344, 5.554], [8.029, 0.079, 7.399], [1.421, 7.861, 8.137], [0.046, 3.255, 11.019], [2.064, 2.247, 7.325], [4.922, 0.519, 7.906], [1.95, 0.046, 13.865], [10.311, 8.581, 6.314], [8.949, 4.845, 6.065], [3.718, 6.763, 8.772], [5.7, 1.971, 14.194], [9.109, 5.466, 13.384], [8.513, 4.533, 8.934], [4.138, 0.247, 9.292], [1.906, 10.106, 6.768], [2.13, 1.106, 6.191], [8.554, 1.13, 11.247], [5.07, 1.144, 6.406], [5.334, 5.141, 7.424], [6.188, 0.458, 14.657], [9.952, 1.898, 11.685], [4.967, 0.015, 10.655], [7.816, 5.885, 9.419], [7.746, 10.481, 5.793], [3.649, 1.097, 5.608], [9.071, 6.394, 5.56], [5.206, 4.976, 10.017], [4.419, 3.945, 12.255], [9.815, 1.931, 7.293], [0.899, 1.515, 5.193], [2.606, 9.453, 14.922], [9.45, 4.824, 7.622], [9.256, 0.728, 8.232], [8.181, 7.773, 7.72], [7.981, 8.925, 5.354], [4.553, 6.552, 12.119], [7.717, 0.453, 15.147], [8.751, 1.072, 5.076], [1.524, 8.254, 12.11], [6.534, 8.134, 9.903], [1.213, 3.051, 9.901], [1.972, 7.583, 16.712], [7.108, 9.112, 23.495], [1.622, 7.62, 18.784], [8.858, 6.528, 22.396], [5.355, 1.276, 22.393], [3.768, 4.649, 19.763], [5.356, 6.525, 22.397], [3.214, 0.308, 17.861], [7.382, 4.732, 19.736], [9.084, 3.715, 20.136], [5.547, 7.519, 18.723], [9.324, 7.725, 16.194], [1.854, 10.407, 23.864], [1.544, 3.91, 18.979], [0.111, 5.119, 21.917], [8.887, 6.318, 20.11], [0.107, 9.114, 23.496], [1.856, 6.526, 22.4], [0.103, 10.368, 21.912], [8.832, 0.599, 20.248], [1.893, 6.224, 20.235], [3.604, 10.363, 21.909], [0.107, 3.862, 23.498], [7.108, 2.389, 22.106], [1.854, 2.712, 23.921], [1.824, 1.13, 20.196], [8.858, 7.294, 18.022], [5.597, 3.792, 20.021], [10.278, 8.629, 18.763], [8.858, 7.963, 23.923], [7.436, 3.457, 18.25], [5.356, 10.404, 23.866], [6.996, 10.282, 19.751], [0.108, 7.645, 22.105], [3.801, 5.616, 18.017], [5.301, 1.029, 20.225], [8.854, 10.405, 23.87], [3.626, 10.102, 19.826], [8.858, 1.277, 22.395], [3.607, 9.112, 23.494], [0.127, 10.406, 19.716], [1.856, 7.966, 23.924], [3.58, 8.396, 18.548], [1.807, 9.141, 20.101], [7.108, 10.362, 21.91], [3.606, 7.638, 22.108], [7.029, 6.099, 18.051], [1.951, 2.815, 16.436], [5.317, 3.3, 16.679], [5.795, 2.416, 18.418], [0.106, 2.396, 22.103], [1.962, 2.022, 18.27], [5.135, 7.726, 16.658], [7.107, 7.639, 22.106], [8.853, 5.154, 23.867], [3.758, 9.175, 16.544], [7.41, 8.549, 18.726], [6.759, 0.718, 18.084], [5.356, 2.712, 23.92], [3.603, 5.111, 21.914], [0.036, 4.926, 19.873], [5.252, 6.256, 20.24], [7.104, 5.113, 21.912], [3.606, 2.389, 22.106], [5.354, 5.154, 23.87], [3.605, 3.861, 23.497], [8.858, 2.713, 23.923], [1.854, 1.278, 22.392], [0.171, 6.06, 18.114], [5.357, 7.964, 23.92], [7.107, 3.86, 23.495], [1.856, 5.155, 23.876], [5.814, 10.102, 13.294], [5.612, 8.598, 11.748], [0.427, 0.004, 14.511], [3.601, 4.795, 15.128], [7.8, 7.639, 12.557], [5.176, 1.713, 12.13], [6.749, 6.054, 14.539], [8.586, 10.068, 11.784], [5.556, 5.438, 16.208], [0.588, 7.993, 15.06], [0.873, 5.307, 14.687], [9.582, 1.274, 15.723], [3.745, 2.821, 18.803], [2.786, 5.269, 13.219], [0.192, 0.953, 17.941], [2.797, 1.397, 13.689], [1.961, 5.015, 16.724], [3.897, 2.365, 15.403], [9.795, 3.123, 14.638], [5.01, 0.108, 15.786]]}, "structure_after_r2SCAN": {"cell_angstrom": [10.5, 10.5, 29.0], "elements": "Si O Si Si Si O O O O Si O O Si O O O O O Si O O Si O O Si Si O Si O Si O O O O Si O O Si O Si O O O Si Si O Si Si Si O Si O O O Si O O O O O O O O Si O O O O O Si O O O Hf Hf Hf Hf Hf Hf O Hf O Hf O O O O O Hf Hf O O O O Hf O O O Hf O O O O O Hf O O O O Hf Hf Hf Hf O O O O O O O O Hf O Hf O O O Hf O O O O Hf O O O O Hf O Hf O O Hf O O Y O O O Y O O Y Gd O Y O Gd O O Y Y O O", "tags": "11110110001110111110001100100110001001000111100100111100011001000011011112122121111121212221122221111212121121221211221111211221112211222222122211111111111111111111", "positions_angstrom": [[9.026, 8.633, 11.661], [2.079, 10.078, 12.172], [7.729, 6.201, 13.142], [2.667, 7.916, 9.161], [8.864, 7.868, 6.235], [7.246, 2.009, 11.571], [0.677, 4.234, 12.269], [5.533, 2.681, 6.572], [7.373, 4.471, 5.932], [2.384, 2.802, 8.788], [2.172, 7.712, 13.253], [9.376, 4.044, 10.192], [5.372, 5.276, 11.613], [10.433, 10.126, 8.463], [3.277, 9.4, 9.113], [8.735, 1.24, 9.613], [9.148, 8.034, 10.172], [3.305, 1.657, 9.553], [7.866, 7.507, 9.273], [9.747, 3.645, 5.284], [7.304, 3.575, 8.376], [9.928, 2.061, 5.664], [6.932, 5.344, 12.003], [10.49, 8.483, 12.35], [4.35, 5.27, 8.692], [6.373, 3.944, 7.083], [2.054, 7.75, 10.673], [0.784, 9.171, 7.451], [3.167, 4.187, 8.573], [10.381, 4.641, 13.75], [5.714, 9.631, 19.803], [6.188, 0.344, 5.554], [8.029, 0.079, 7.399], [1.421, 7.861, 8.137], [0.071, 3.318, 11.004], [2.064, 2.247, 7.325], [4.922, 0.519, 7.906], [2.196, 0.406, 13.634], [10.311, 8.581, 6.314], [8.949, 4.845, 6.065], [3.718, 6.763, 8.772], [5.879, 2.143, 14.055], [9.235, 5.654, 13.223], [8.508, 4.549, 8.935], [4.139, 0.261, 9.285], [1.906, 10.106, 6.768], [2.13, 1.106, 6.191], [8.571, 1.242, 11.22], [5.07, 1.144, 6.406], [5.334, 5.141, 7.424], [6.424, 0.664, 14.532], [9.97, 1.979, 11.699], [5.0, 0.042, 10.622], [7.807, 5.904, 9.408], [7.746, 10.481, 5.793], [3.649, 1.097, 5.608], [9.071, 6.394, 5.56], [5.179, 4.949, 10.037], [4.515, 4.098, 12.382], [9.815, 1.931, 7.293], [0.899, 1.515, 5.193], [2.954, 9.905, 14.687], [9.45, 4.824, 7.622], [9.256, 0.728, 8.232], [8.181, 7.773, 7.72], [7.981, 8.925, 5.354], [4.65, 6.697, 11.996], [7.992, 0.677, 14.876], [8.751, 1.072, 5.076], [1.601, 8.543, 12.009], [6.562, 8.177, 9.884], [1.207, 3.059, 9.873], [2.245, 8.12, 16.552], [7.419, 9.596, 23.219], [1.954, 8.068, 18.595], [9.169, 7.012, 22.12], [5.666, 1.76, 22.117], [4.071, 5.162, 19.573], [5.667, 7.009, 22.121], [3.528, 0.738, 17.658], [7.552, 5.35, 19.452], [9.195, 4.239, 19.6], [5.943, 8.14, 18.488], [9.527, 8.267, 16.018], [2.166, 10.891, 23.588], [1.509, 4.253, 18.516], [0.422, 5.603, 21.641], [9.179, 6.824, 19.911], [0.418, 9.598, 23.22], [2.167, 7.01, 22.124], [0.414, 10.852, 21.636], [9.186, 1.137, 20.015], [2.2, 6.595, 19.977], [3.916, 10.847, 21.633], [0.418, 4.346, 23.222], [7.419, 2.873, 21.83], [2.165, 3.196, 23.645], [2.13, 1.584, 19.931], [9.182, 7.871, 17.858], [5.873, 4.269, 19.832], [10.635, 9.117, 18.57], [9.169, 8.447, 23.647], [7.198, 4.384, 17.72], [5.667, 10.888, 23.59], [7.344, 10.924, 19.479], [0.419, 8.129, 21.83], [3.956, 5.998, 17.799], [5.592, 1.56, 19.938], [9.166, 10.889, 23.594], [3.915, 10.571, 19.588], [9.169, 1.761, 22.119], [3.918, 9.596, 23.218], [0.468, 10.876, 19.499], [2.167, 8.45, 23.648], [3.904, 8.828, 18.399], [2.13, 9.585, 19.907], [7.42, 10.846, 21.634], [3.917, 8.122, 21.832], [7.399, 6.789, 17.884], [2.295, 3.208, 16.116], [5.224, 3.567, 16.442], [5.914, 2.941, 18.181], [0.417, 2.88, 21.827], [2.259, 2.441, 17.932], [5.378, 8.07, 16.522], [7.418, 8.123, 21.83], [9.164, 5.638, 23.591], [4.02, 9.548, 16.364], [7.781, 9.229, 18.463], [7.269, 1.522, 17.885], [5.668, 3.196, 23.644], [3.914, 5.595, 21.638], [0.251, 5.366, 19.575], [5.622, 6.765, 19.938], [7.415, 5.597, 21.636], [3.917, 2.873, 21.83], [5.666, 5.638, 23.594], [3.916, 4.345, 23.221], [9.169, 3.197, 23.647], [2.165, 1.762, 22.116], [0.449, 6.589, 17.909], [5.668, 8.448, 23.644], [7.418, 4.344, 23.219], [2.167, 5.639, 23.6], [5.948, 10.289, 13.202], [5.716, 8.723, 11.744], [0.711, 0.396, 14.367], [3.748, 5.363, 14.912], [7.881, 7.777, 12.507], [5.208, 1.785, 12.027], [6.92, 6.217, 14.488], [8.556, 10.169, 11.703], [5.85, 5.734, 16.258], [0.813, 8.57, 14.948], [0.998, 5.557, 14.518], [9.736, 1.55, 15.635], [3.886, 3.345, 18.748], [2.798, 5.658, 13.024], [0.515, 1.34, 17.69], [3.037, 1.727, 13.313], [2.142, 5.408, 16.528], [4.073, 3.12, 14.795], [9.905, 3.396, 14.603], [5.456, 0.232, 15.768]]}, "run_times": ["melt and quench of 2 cells with the learned potential PET-MAD, 64 runs (164 atoms): 2,762 to 4,802 s each on 4 vCPUs (AMD EPYC, Intel Xeon).", "r²SCAN relaxation in VASP, 128 runs (164 atoms): 996 to 7,577 s each on 16 vCPUs (AMD EPYC, Intel Xeon).", "HSE06 single point in VASP, 4 runs (164 atoms): 1,537 to 2,194 s each on 16 vCPUs (AMD EPYC, Intel Xeon)."]}